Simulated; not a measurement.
{"formula": "Na6NiBr6Cl2", "space_group": "Fm-3m", "property": "band gap", "method": {"name": "HSE06, without phonons or spin–orbit coupling", "program": "dft", "known_error": "In our tests on 44 magnetic insulators of 3d metals, HSE06 missed the measured gap, mostly an edge of absorption, by 0.7 eV on average, and was usually too wide."}, "notes": ["Whether the gap is direct is judged in the zone of the magnetic cell, which is twice as large as the crystal's primitive cell and folds its bands.", "Excitations within a partly filled d shell can absorb light far below this gap.", "The remaining notes are on the crystal's structure and ground state.", "r²SCAN+U+rVV10 can choose the wrong magnetic order, or give one to a crystal that really has none."], "structure": {"cell": {"a": 11.476}, "sites": [["Na", "24d", 0, 0.25, 0.25], ["Ni", "4a", 0, 0, 0], ["Br", "24e", 0.2271, 0, 0], ["Cl", "8c", 0.25, 0.25, 0.25]], "relaxed_in": "r²SCAN+U+rVV10 (U = 2.4 eV on Ni)", "starting_structure": "a calculated one, made by putting other elements into a structure from the Materials Project or the Crystallography Open Database and relaxing it with the learned potential PET-OMat"}, "values": {"band_gap_eV": 3.83, "gap_type": "indirect", "least_direct_gap_eV": 3.91, "sizes_of_the_largest_moments_within_atomic_spheres_μB": {"Ni": 1.67}}, "ground_state": {"method": "r²SCAN+U+rVV10", "program": "dft", "energy_above_hull_meV_per_atom": 24, "band_gap_eV": 2.91, "magnetic_order": "antiferromagnetic"}, "notes_on_the_results": {"notes": ["The remaining notes are on the crystal's structure and ground state.", "The spins lie 8.1 Å or more apart and hardly couple, so they would be paramagnetic at all but the lowest temperatures."]}, "run_times": {"this_property": ["HSE06 single point with band energies (30 atoms, 18 k-points, bands at 4 k-points, spin-polarised): 52 s on 32 vCPUs (Intel Xeon)."]}}